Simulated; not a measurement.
{"title": "On bare bixbyite Y₂O₃(111), CF₄ hands one F to one Y atom, while the rest of it bonds to an O atom", "sort": "barrier of a ligand's transfer to an oxide", "process": "A model of a step in thermal atomic layer etching. Materials and reagents are varied systematically, so this pair needn't be a known or workable etch.", "equation": "O* + CF₄ → O–CF₃* + F*", "notation": "A star marks what is bound to the surface. Each gas is the one written molecule, though some would condense or form dimers, as those of Al and Ga do strongly.", "surface": "bare bixbyite Y₂O₃(111). The reacting atom is one of the top Y atoms, chosen for its low coordination. It starts with 5 O as neighbours. Only paths that hand the ligand to that atom were searched.", "series": [{"series": "On oxides, CF₄ hands one F to a metal atom, while the rest of it bonds to an O atom", "what_changes": "the surface", "here": "bare bixbyite Y₂O₃(111)"}, {"series": "On the (111) face of a bixbyite oxide, CF₄ hands one F to a metal atom, while the rest of it bonds to an O atom", "what_changes": "the compound", "here": "Y₂O₃"}, {"series": "On bare bixbyite Y₂O₃(111), a reagent hands one F to one Y atom, while the rest of it bonds to an O atom", "what_changes": "the reagent", "here": "CF₄"}, {"series": "On bare bixbyite Y₂O₃(111), MF₄ hands one F to one Y atom, while the rest of it bonds to an O atom", "what_changes": "the central atom M", "here": "C"}], "method": {"slab": "The slab was cut from the bulk crystal, with 3 trilayers, of which the lowest is held. Its back is bare and relaxed. For this record DFT relaxed all but the 40 held atoms of the slab's 120 (Y₄₈O₇₂), in a periodic cell of 14.97 by 14.97 Å at 120° (1.94 nm²) that is 25 Å high.", "dft": "Plane-wave PAW DFT, with a cutoff of 570 eV (around which the plane waves fade out), the Γ point alone, Gaussian smearing of 0.02 eV and a dipole correction. Each gas is one molecule in a box, at the same cutoff. Structures were converged on r²SCAN+rVV10's own forces, to 0.03 eV/Å unless a doubt says otherwise, by our optimiser, in which a learned potential only chooses the next point. Each energy is then a single point with a search for lower electronic states, magnetic ones included. The values in HSE06-D3(BJ), rev-vdW-DF2, RPBE and ωB97M-V are such single points on r²SCAN+rVV10's structures, and not those methods' own minima or saddles. RPBE has no dispersion term, so can put a state that dispersion binds, as it does a large adsorbed molecule, far too high.", "search": "Paths were searched with the potential PET-MAD (PET-MAD-S 1.6, learned from r²SCAN without spin), with D3(BJ) added. From 32 choices of reacting atoms it relaxed 292 poses with the bonds half made, tried to climb from 16 of them to saddles, and drove the bonds from 30 other starts, and found 20 paths, repeats included. The choices were of these sorts: C goes to a bridging O of the same Y atom; C goes to a bridging O that isn't bonded to that Y atom. One of the lowest paths was then tried in the DFT run that was kept. A path, or another reaction altogether, may exist.", "zero_point_terms": "They are harmonic, from the vibrations of 13 atoms at and around the reacting bonds, with all the others held.", "warnings": "The optimiser's points go through the program's interface for dynamics, which can warn of a trajectory's energy whenever the search jumps to an unrelated structure. A real change of electronic state at a given structure shows against its single point, and is then listed as a doubt."}, "known_errors": ["This sort of step hasn't been checked against measurements on surfaces.", "A search with twice the effort and another seed led DFT to a highest saddle or a product over 0.1 eV lower in 8 of 28 repeated cases (by up to 1.19 eV), and to another sort of outcome in 3. On bare oxides alone, it found a lower one in 4 of 7. A finer k-mesh changed 14 cases' energies by 0.003 eV on average (0.4% of their mean size), and by at most 0.01.", "Molecules and crystals passed our check of the changes between like cases, against measured or tabulated enthalpies, which include the vibrations that these energies lack. r²SCAN+rVV10's mean errors, with their shares of the enthalpies' mean size, were 0.17 eV (5%) for 19 sublimations of halides, 0.10 eV (9%) for 13 gaseous dimers and adducts, 0.31 eV (33%) for 9 gas reactions that each exchange two to four F for Cl (half of it from InF₃ alone) and 0.33 eV (35%) for 4 reactions that form gaseous acetylacetonates. In the first two groups its values mostly lie above the enthalpies. On r²SCAN+rVV10's structures the four shares were 4, 8, 50 and 52% in HSE06-D3(BJ); 11, 10, 39 and 46% in rev-vdW-DF2; 43, 42, 41 and 53% in RPBE; 4, 5, 35 and 24% in ωB97M-V.", "Energies are electronic ones, extrapolated to no smearing, with no zero-point, thermal or entropy terms and no spin–orbit coupling. They hold for this slab and coverage, and the slab's size wasn't varied for this case.", "Products in which the halogen has also taken the site of one of the surface's O weren't sought, so the series leave out the few that turned up. "], "reacting_bonds": {"where_the_product's_search_began": "C goes to a bridging O of the same Y atom", "bonds_to_form": ["F124–Y106", "C121–O115"], "bonds_to_break": ["C121–F124"], "bonds_free_to_break_or_stay": ["O115–Y106"]}, "outcome": "No path for this step was found, so the barrier is unknown. The search ended thus: “It reacted in another way first.” The product is the lowest that a separate search with the potential found, relaxed by DFT.", "values": [{"quantity": "barrier", "definition": "No path was found.", "eV": null}, {"quantity": "adsorption energy", "definition": "The energy of the adsorbed complex less that of the reactants apart. It's negative where the gas binds, before it reacts. Only places near the reacting sites were searched.", "eV": {"r²SCAN+rVV10": -0.42, "HSE06-D3(BJ)": -0.31, "rev-vdW-DF2": -0.28, "RPBE": 0.18, "ωB97M-V": -0.4}, "agreement": "The slab's 4 methods with dispersion agree on the sign, and span 0.14 eV, or 33% of r²SCAN+rVV10's value. RPBE, without dispersion, has the opposite sign to r²SCAN+rVV10.", "zero_point_term_to_add_eV": {"r²SCAN+rVV10": 0.02}}, {"quantity": "reaction energy", "definition": "The energy of the surface after the step less that of the reactants apart. It's negative where the step releases energy.", "eV": {"r²SCAN+rVV10": -3.43, "HSE06-D3(BJ)": -3.23, "rev-vdW-DF2": -3.16, "RPBE": -2.52, "ωB97M-V": -3.47}, "agreement": "The slab's 4 methods with dispersion agree on the sign, and span 0.31 eV, or 9% of r²SCAN+rVV10's value. RPBE, without dispersion, has the same sign as r²SCAN+rVV10.", "zero_point_term_to_add_eV": {"r²SCAN+rVV10": 0.0}}], "notes": ["The ligand lands beside the reacting atom, on Y103, Y99 and Y97, and not Y106.", "DFT also converged a saddle of a proposed path, at +1.55 eV from the reactants apart, which isn't on the path that is given."], "states": {"about": "All of these are r²SCAN+rVV10's, unless a key names another method. An atom's number is its place in the cell, and a bonded neighbour is any atom within about 1.3 times the sum of the covalent radii, which at a saddle can be a mere contact. Energies count from the surface before the step, with any arriving gas far away. Stiff vibrations are the harmonic ones above 1300 cm⁻¹, of the atoms around the reacting bonds alone. A slab's gap and edges are those of the whole thin slab at its k-points, surface states and underside included, so they aren't the material's own. Where a molecule has no bound empty level, its LUMO is a state of its box. The dipole is the whole cell's, and is positive where its positive end is on top.", "in_order": [{"state": "the surface before the step", "is": "a minimum", "lengths_Å": {"O115–Y106": 2.18}, "bonded_neighbours_Å": {"Y106": "O115 2.18, O80 2.20, O111 2.24, O109 2.24, O88 2.40", "O115": "Y106 2.18, Y103 2.23, Y98 2.23"}, "bader_charges_e": {"Y106": 2.19, "O115": -1.46}, "gap_eV": {"r²SCAN+rVV10": 3.51, "HSE06-D3(BJ)": 4.38}, "band_edges_from_the_vacuum_eV": {"r²SCAN+rVV10": {"highest_filled": -5.7, "lowest_empty": -2.19}, "HSE06-D3(BJ)": {"highest_filled": -6.37, "lowest_empty": -1.99}}, "dipole_e_Å": 0.0}, {"state": "the arriving gas", "is": "a molecule of CF₄", "lengths_Å": {"C121–F124": 1.32}, "bonded_neighbours_Å": {"C121": "F125 1.32, F124 1.32, F123 1.32, F122 1.32", "F124": "C121 1.32"}, "bader_charges_e": {"C121": 2.66, "F124": -0.67}, "homo_lumo_gap_eV": {"r²SCAN+rVV10": 10.79, "HSE06-D3(BJ)": 11.87}}, {"state": "the adsorbed complex", "is": "a minimum off the path, the lowest that was found with the gas whole, which may lie at another site", "energy_eV": -0.42, "lengths_Å": {"C121–F124": 1.33, "F123–Y103": 2.77, "F125–Y99": 2.79}, "bonded_neighbours_Å": {"Y99": "O113 2.17, O77 2.19, O109 2.23, O88 2.27, O90 2.36, F125 2.79", "Y103": "O83 2.17, O118 2.19, O115 2.23, O85 2.26, O88 2.30, F123 2.77", "C121": "F122 1.30, F123 1.33, F124 1.33, F125 1.33", "F123": "C121 1.33, Y103 2.77", "F124": "C121 1.33, Y97 2.85", "F125": "C121 1.33, Y99 2.79"}, "bader_charges_e": {"Y99": 2.2, "Y103": 2.19, "C121": 2.66, "F123": -0.68, "F124": -0.68, "F125": -0.68, "sum over the atoms from the gas": -0.03}, "gap_eV": {"r²SCAN+rVV10": 3.53, "HSE06-D3(BJ)": 4.4}, "dipole_e_Å": 0.2, "other_bonds_since_the_reactants": "Y97–F124, Y99–F125 and Y103–F123 formed"}, {"state": "the surface after the step", "is": "a minimum", "energy_eV": -3.43, "lengths_Å": {"F124–Y106": 4.31, "C121–O115": 1.29, "C121–F124": 4.0, "O115–Y106": 2.49}, "stiff_vibrations_per_cm": [1380], "bonded_neighbours_Å": {"Y106": "O109 2.13, O80 2.18, O111 2.21, O88 2.27, O115 2.49, F123 2.64", "O115": "C121 1.29, Y98 2.48, Y106 2.49, Y103 2.60", "C121": "O115 1.29, F122 1.33, F125 1.39, F123 1.40", "F124": "Y103 2.41, Y99 2.44, Y97 2.55"}, "bader_charges_e": {"Y106": 2.19, "O115": -1.37, "C121": 2.5, "F124": -0.86, "sum over the atoms from the gas": -0.36}, "gap_eV": {"r²SCAN+rVV10": 3.55, "HSE06-D3(BJ)": 4.41}, "band_edges_from_the_vacuum_eV": {"r²SCAN+rVV10": {"highest_filled": -5.91, "lowest_empty": -2.36}, "HSE06-D3(BJ)": {"highest_filled": -6.58, "lowest_empty": -2.17}}, "dipole_e_Å": -0.22, "other_bonds_since_the_reactants": "Y97–F124, Y99–F124, Y103–F124, Y103–F125 and Y106–F123 formed"}]}, "structures": {"about": "Positions in Å of the reacting groups and the atoms that hold them, with the vacuum along +z. The minima and saddles are r²SCAN+rVV10's. The slab is periodic in its plane, so two bonded atoms may be printed a cell apart.", "the surface before the step": "O80 9.28 3.36 11.06; O88 9.46 0.75 12.39; Y97 9.67 -3.43 12.78; Y98 13.34 3.10 13.00; Y99 7.38 0.08 12.99; Y103 11.57 0.19 13.14; Y106 9.36 3.00 13.22; O109 7.29 2.23 13.59; O111 9.39 5.20 13.59; O115 11.37 2.33 13.72", "the surface after the step": "O80 9.25 3.42 11.05; O88 9.59 0.94 12.40; Y97 9.67 -3.31 12.88; Y98 13.44 3.12 12.94; Y99 7.57 -0.08 13.12; Y103 11.43 -0.06 13.33; Y106 9.19 3.03 13.19; O109 7.27 2.19 13.55; O111 9.37 5.20 13.59; O115 11.40 2.41 14.15; C121 11.17 2.27 15.40; F122 11.95 2.96 16.23; F123 9.85 2.63 15.71; F124 9.47 -1.14 14.22; F125 11.24 0.94 15.79"}, "run_times": ["search for a molecule's low forms with the learned potential OrbMol-v2 (5 atoms): 15 s on 8 vCPUs (AMD EPYC).", "search for the step's paths with the learned potential PET-MAD and D3(BJ), 2 runs (125 atoms): 4,330 to 6,061 s each on 16 vCPUs (AMD EPYC, Intel Xeon).", "r²SCAN+rVV10 relaxation, with the learned potential PET-MAD choosing the steps, 8 runs (120 to 125 atoms): 62 to 384 s each on 16 vCPUs (AMD EPYC, AMD EPYC 9755, Intel Xeon, Intel Xeon 6975P-C).", "r²SCAN+rVV10 single point, with a search for lower electronic states, 8 runs (120 to 125 atoms): 140 to 362 s each on 16 vCPUs (AMD EPYC, AMD EPYC 9755, Intel Xeon, Intel Xeon 6975P-C).", "r²SCAN+rVV10 relaxation of a molecule in the DFT code, with the learned potential PET-MAD choosing the steps (5 atoms): 14 s on 8 vCPUs (AMD EPYC).", "r²SCAN+rVV10 single point of a molecule in the DFT code, with a search for lower electronic states (5 atoms): 13 s on 8 vCPUs (AMD EPYC).", "r²SCAN+rVV10 search for saddles and their ends in the DFT code, with the learned potential PET-MAD choosing the steps, 2 runs (125 atoms): 4,587 to 11,248 s each on 16 vCPUs (AMD EPYC, Intel Xeon 6975P-C).", "search for the lowest product with the learned potential PET-MAD and D3(BJ) (125 atoms): 981 s on 16 vCPUs (AMD EPYC).", "rev-vdW-DF2 single point of a molecule in the DFT code, with a search for lower electronic states (5 atoms): 12 s on 8 vCPUs (AMD EPYC).", "RPBE single point of a molecule in the DFT code, with a search for lower electronic states (5 atoms): 7 s on 8 vCPUs (AMD EPYC).", "HSE06-D3(BJ) single point of a molecule in the DFT code, with a search for lower electronic states (5 atoms): 15 s on 8 vCPUs (AMD EPYC).", "ωB97M-V single point of a molecule in the DFT code, with a search for lower electronic states (5 atoms): 33 s on 8 vCPUs (AMD EPYC).", "rev-vdW-DF2 single point, with a search for lower electronic states, 4 runs (120 to 125 atoms): 74 to 125 s each on 16 vCPUs (AMD EPYC, AMD EPYC 9755, Intel Xeon, Intel Xeon 6975P-C).", "RPBE single point, with a search for lower electronic states, 4 runs (120 to 125 atoms): 40 to 88 s each on 16 vCPUs (AMD EPYC, Intel Xeon 6975P-C).", "HSE06-D3(BJ) single point, with a search for lower electronic states (120 atoms): 1,325 s on 16 vCPUs (AMD EPYC 9755).", "ωB97M-V single point, with a search for lower electronic states (120 atoms): 1,502 s on 16 vCPUs (AMD EPYC).", "HSE06-D3(BJ) single point, with a search for lower electronic states, 3 runs (125 atoms): 21 to 29 s each on one H100.", "ωB97M-V single point, with a search for lower electronic states, 3 runs (125 atoms): 45 to 56 s each on one H100.", "r²SCAN+rVV10 force constants by finite differences in the DFT code, 4 runs (120 to 125 atoms): 803 to 2,956 s each on 16 vCPUs (AMD EPYC 9755, Intel Xeon, Intel Xeon 6975P-C).", "r²SCAN+rVV10 force constants by finite differences in the DFT code (5 atoms): 62 s on 8 vCPUs (AMD EPYC)."]}